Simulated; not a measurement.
{"formula": "NiRhCuGe", "space_group": "F-43m", "property": "plasma frequency and Fermi velocity", "method": {"name": "r²SCAN", "program": "The DFT code and BoltzTraP2 26.3.1", "known_error": "In our tests on 28 metals, its plasma frequencies missed the measured ones by 13% in the median and were mostly too high, most of all in the magnets Fe and FeSn, at 1.7 and 2.6 times the measured."}, "notes": ["BoltzTraP2 interpolated the bands from 145 irreducible k-points. The sums over the Fermi surface are at 300 K, without spin–orbit coupling. The plasma frequency is Drude's, unscreened. All electrons are taken to have one mean free path λ, which isn't calculated. Correlations that make electrons heavier are left out."], "values": {"plasma_frequency_eV": 5.67, "rms_fermi_velocity_1e5_m_per_s": 4.58, "resistivity_times_mean_free_path_1e-16_ohm_m2": 9.0}, "structure": {"cell": {"a": 5.82}, "sites": [["Ni", "4a", 0, 0, 0], ["Rh", "4b", 0.5, 0.5, 0.5], ["Cu", "4c", 0.25, 0.25, 0.25], ["Ge", "4d", 0.75, 0.75, 0.75]], "relaxed_in": "r²SCAN", "starting_structure": "a calculated one from the Alexandria database"}, "ground_state": {"method": "r²SCAN", "program": "dft", "energy_above_hull_meV_per_atom": 79, "magnetic_order": "none"}, "notes_on_the_results": {"notes": ["On their own k-mesh, these sums have 0.72 states per eV and atom at the Fermi level."]}, "run_times": {"this_property": ["r²SCAN single point with band energies, 3 runs (4 atoms, 1,024 k-points): from 13 s (bands at 56 k-points) to 30 s (bands at 320 k-points) on 4 vCPUs (Intel Xeon), summing to 60 s.", "BoltzTraP2, band interpolation and Boltzmann transport, 2 runs (4 atoms, 3 bands): 7 s (145 irreducible k-points) and 8 s (56 irreducible k-points) on 4 vCPUs (AMD EPYC).", "Together these used 5.0 vCPU-minutes."]}}